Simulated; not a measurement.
{"formula": "MgMn2F6", "space_group": "R-3", "property": "lattice thermal conductivity", "of": {"temperature_K": 300}, "method": {"name": "the phonons' Boltzmann equation with three-phonon, four-phonon and isotope scattering but none by spins, and wave-like tunnelling between branches, on forces from r²SCAN+U", "program": "The DFT code, phono3py 4.13 and FourPhonon 1.3, with our own scripts for the force constants", "known_error": "In our test of r²SCAN near 300 K on 7 crystals with such strongly damped phonons, it was typically a factor of 1.4 from the measured value, and mostly too low. None of those was a metal or a magnet, or held hydrogen."}, "notes": ["The crystal is taken as perfectly ordered, and any mixing of its elements on one kind of site, as in a solid solution, would usually lower the conductivity, and greatly if their masses differ widely.", "The conductivity is a mean over directions, for the perfect lattice as it is at 0 K, whether or not that survives to this temperature.", "The force constants were fitted to the forces in 158 randomly displaced supercells, with Born charges found by perturbation theory with PBEsol+U, on the crystal as relaxed in that, with a U of 3.9 eV on Mn.", "The forces are those of the ferromagnetic state that was calculated, at 0 K. Heat that the spins carry is left out, and so is their scattering of phonons. That scattering would lower the lattice's part, above all where the spins are disordered. In our test at 300 K, MnF₂, MnO and MnTe, and NiO and Fe₂O₃ with a U, came out at 0.7 to 1.4 times their measured conductivities, but Cr₂O₃ at 3.4 times.", "The strongest bonds set the cubic forces' share, which says little of a loosely held atom.", "The carriers' medians are weighted by the heat that each mode carries, and that of the free path needn't be the product of the other two. These medians follow whichever modes still carry the heat, so more scattering can raise them.", "Branches are counted from the lowest at each wavevector.", "The phonons' mesh has 1,089 wavevectors, and a listed mode's share of the heat is that of all its equivalent wavevectors together. The modes nearest Γ also stand for the longer waves that the mesh misses, so their shares, and those of the lowest frequencies, depend on the mesh. The four-phonon rates are sampled at random, so the lifetime and share of a mode that is scattered mostly that way can be far off.", "Tunnelling between branches is in the conductivity, and is left out of the shares of the heat and of the medians.", "The heat capacity and the diffusivity too are the vibrations' alone.", "Wavevectors q are in the reciprocal axes of the conventional cell.", "The remaining notes are on the crystal's structure and ground state.", "In our tests on five chlorides and bromides, the gap in r²SCAN with a U was up to 1.5 eV too narrow. We have tested no fluoride, whose gap may be several eV too narrow.", "r²SCAN+U can choose the wrong magnetic order, or give one to a crystal that really has none."], "caution": "Some of these results are doubtful; see the notes after them.", "values": {"conductivity_W_per_m_K": 3.0, "conductivity_by_axis_W_per_m_K": {"a": 2.5, "b": 2.5, "c": 4.2}, "isotopically_pure_conductivity_W_per_m_K": 3.1, "conductivity_in_100_nm_grains_W_per_m_K": 2.4, "conductivity_by_axis_within_one_100_nm_grain_W_per_m_K": {"a": 1.9, "b": 1.9, "c": 3.4}, "frequency_below_which_heat_is_carried_in_100_nm_grains_cm-1": {"50%": 55, "90%": 171}, "percent_of_heat_by_the_lowest_three_branches_in_100_nm_grains": 83, "lattice_thermal_diffusivity_mm2_per_s": 1.3, "isochoric_heat_capacity_MJ_per_m3_K": 2.35, "heat_carriers": {"median_free_path_nm": 14, "median_speed_km_per_s": 2.4, "median_lifetime_ps": 5.5, "percent_of_heat_capacity_that_carries_half_the_heat": 1.5}, "frequency_below_which_heat_is_carried_cm-1": {"50%": 45, "90%": 136}, "percent_of_heat_by_frequency_cm-1": {"0 to 25": 21, "25 to 50": 34, "50 to 75": 24, "75 to 100": 7, "100 to 125": 2, "125 to 150": 2, "150 to 175": 2, "175 to 200": 1, "200 to 225": 2, "over 225": 5}, "percent_of_heat_by_branch": {"1": 38, "2": 27, "3": 22, "4": 1, "5": 1, "6": 2, "7 to 27": 9}, "modes_that_carry_the_most_heat": [{"branch": 1, "at": "q = (1/11, 0, 0)", "equivalent_wavevectors": 6, "frequency_cm-1": 10, "speed_km_per_s": 2.1, "lifetime_ps": 120, "percent_of_heat": 5.4}, {"branch": 3, "at": "q = (1/11, 0, 0)", "equivalent_wavevectors": 6, "frequency_cm-1": 23, "speed_km_per_s": 3.7, "lifetime_ps": 28, "percent_of_heat": 3.9}, {"branch": 2, "at": "q = (1/11, 0, 0)", "equivalent_wavevectors": 6, "frequency_cm-1": 15, "speed_km_per_s": 2.7, "lifetime_ps": 39, "percent_of_heat": 3.0}, {"branch": 1, "at": "q = (0, 1/11, 1/3)", "equivalent_wavevectors": 6, "frequency_cm-1": 22, "speed_km_per_s": 2.9, "lifetime_ps": 25, "percent_of_heat": 2.2}, {"branch": 2, "at": "q = (1/11, 0, 1/3)", "equivalent_wavevectors": 6, "frequency_cm-1": 29, "speed_km_per_s": 3.0, "lifetime_ps": 23, "percent_of_heat": 2.1}, {"branch": 1, "at": "q = (1/11, 0, 1/3)", "equivalent_wavevectors": 6, "frequency_cm-1": 16, "speed_km_per_s": 2.2, "lifetime_ps": 33, "percent_of_heat": 1.7}, {"branch": 3, "at": "q = (0, 0, 1/3)", "equivalent_wavevectors": 2, "frequency_cm-1": 32, "speed_km_per_s": 4.3, "lifetime_ps": 19, "percent_of_heat": 1.7}, {"branch": 2, "at": "q = (0, 1/11, 1/3)", "equivalent_wavevectors": 6, "frequency_cm-1": 27, "speed_km_per_s": 3.0, "lifetime_ps": 17, "percent_of_heat": 1.6}], "heat_capacity_weighted_anharmonic_linewidth_percent_of_frequency": 5.7, "cubic_forces_at_classical_thermal_displacements_percent_of_harmonic": 24, "four_phonon_percent_of_heat_carrying_phonons_scattering": 15, "tunnelling_percent_of_conductivity": 13}, "structure": {"cell": {"a": 5.583, "c": 15.04}, "sites": [["Mg", "3a", 0, 0, 0], ["Mn", "6c", 0, 0, 0.1958], ["F", "18f", 0.0416, 0.4226, 0.5813]], "relaxed_in": "r²SCAN+U (U = 1.7 eV on Mn)", "starting_structure": "a calculated one from the Alexandria database"}, "ground_state": {"method": "r²SCAN+U", "program": "dft", "energy_above_hull_meV_per_atom": 99, "magnetic_order": "ferromagnetic", "kind_of_order_is_decided_in_this_method": false}, "notes_on_the_results": {"notes": ["The conductivity would be 16% higher without four-phonon scattering, and unchanged in the relaxation-time approximation.", "Our own correction for the longest sound waves, which phono3py's mesh samples poorly, gives 9% of the conductivity.", "The grains' walls are taken to scatter every phonon. The conductivity in grains includes 0.40 W/(m K) of tunnelling, which was calculated again with the walls' scattering added to the modes' widths. The values by axis within one grain include tunnelling.", "Tunnelling isn't calculated again for the mean values without four-phonon scattering and with one isotope of each element, but is held at 0.40 W/(m K).", "By the fitted force constants, the lowest optical mode at Γ is 132 cm⁻¹, with 53% of its kinetic energy on F and 47% on Mn; and the lowest mode of the waves that double the cell, at q = (1/2, 0, 1/2), is 31 cm⁻¹, moving the atoms mostly perpendicular to c, with 49% of its kinetic energy on Mn, 41% on F and 10% on Mg. Under 40 cm⁻¹ the fit can be off by tens of cm⁻¹, and can hide a weak instability. A mode can be low because its atoms are heavy, so these shares needn't show which atom is held most loosely.", "At 300 K its phonons are strongly damped. Heat then also shifts their frequencies, which is left out, and can change the value by a third or more.", "A separate calculation of its harmonic spectrum, by frozen waves, found no imaginary mode at its own wavevectors.", "The remaining notes are on the crystal's structure and ground state.", "Another structure of this formula, one built by analogy with a form of ZnMn₂F₆, in space group P4_2/mnm, lies 93 meV per atom below the crystal.", "The magnetic order is undecided, since the lowest states are too close to rank with confidence.", "The gap depends on the order: in r²SCAN+U and on the same k-points, another state, with opposed spins and no net moment, has a gap that is 0.31 eV wider."]}, "run_times": {"this_property": ["Drawing of randomly displaced supercells: 1 s on 4 vCPUs (AMD EPYC).", "r²SCAN+U single point, 98 runs (spin-polarised): from 5 s (36 atoms, 2×2×2 k-mesh) to 31 s (45 atoms, 2×2×2 k-mesh) on 16 vCPUs, summing to 26 min.", "r²SCAN+U single point, 64 runs (spin-polarised): from 12 s (27 atoms, 6 k-points) to 46 s (45 atoms, 4 k-points) on 4 vCPUs (Intel Xeon), summing to 29 min.", "PBEsol+U single point, 2 runs (9 atoms, spin-polarised): 8 s (4×4×4 k-mesh) and 20 s (320 k-points) on 4 vCPUs (Intel Xeon).", "PBEsol+U relaxation (9 atoms, 4×4×4 k-mesh, spin-polarised, 6 steps): 11 s on 4 vCPUs (Intel Xeon).", "PBEsol+U single point with band energies (9 atoms, 320 k-points, bands at 89 k-points, spin-polarised): 8 s on 16 vCPUs (Intel Xeon).", "PBEsol+U single point with band energies (9 atoms, 320 k-points, bands at 22 k-points, spin-polarised): 16 s on 4 vCPUs (Intel Xeon).", "PBEsol+U DFPT permittivity and Born charges with their ground state (9 atoms, 4×4×4 k-mesh, further k-points of its own for the field's response, spin-polarised): 11 s on 16 vCPUs (AMD EPYC).", "phono3py and FourPhonon, phonon Boltzmann transport with three-phonon scattering and randomly sampled four-phonon processes, after a fit of force constants to given forces (9 atoms, 1,089 three-phonon q-points): 3.1 min on 16 vCPUs (AMD EPYC).", "Together these used 10 vCPU-hours."]}}